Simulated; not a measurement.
{"formula": "Cs3ScU2Te6", "space_group": "C2/m", "property": "effective masses", "method": {"name": "r²SCAN+rVV10 without spin–orbit coupling or phonons, as the bare bands' conductivity masses, averaged over each edge's carriers at 300 K", "program": "The DFT code and BoltzTraP2 26.3.1", "known_error": "We have no test on magnets or on bands as narrow as its holes', whose masses depend strongly on the functional, and whose real carriers often hop as small polarons."}, "notes": ["A carrier's mass is the harmonic mean over directions.", "The distance to the next band is the least at one k-point, among the states within 0.1 eV of the edge.", "A density-of-states mass is that of one band with both spins which would hold as many carriers.", "The moments are held in their order, which a real crystal may have lost at 300 K. Another order, even of nearly the same energy, can halve or double a heavy mass.", "Values are capped at 50 mₑ. A heavier mass is only rough, and the interpolation's noise can make it far too light.", "In reality an actinide's 5f bands are much changed by spin–orbit coupling and by correlation, which are left out, so the figures for any edge that is made of them are only a rough guide.", "Coordinates of k are in the reciprocal axes of the conventional cell.", "The remaining notes are on the crystal's structure and ground state.", "A partly filled 5f shell has several states in r²SCAN, and a calculation can end in one that is up to 0.1 eV per atom above the lowest, with another gap and another ranking of the magnetic orders.", "The ground state's moments on uranium are the spins alone, without the orbital moments that spin–orbit coupling brings. The real moments on uranium, and their order, may be quite different, or they may vanish.", "With spin–orbit coupling a gap in r²SCAN+rVV10 is usually too narrow, unless the bands are inverted, so it needn't be nearer the real one than the gap without.", "r²SCAN+rVV10 can choose the wrong magnetic order, or give one to a crystal that really has none."], "caution": "Some of these results are doubtful; see the notes after them.", "values": {"electron_mass_mₑ": 0.45, "electron_masses_by_direction_mₑ": {"at 2° from a": 0.37, "along b": 0.39, "at 2° from the normal to the ab plane": 0.72}, "electron_density_of_states_mass_mₑ": 0.75, "effective_density_of_conduction_states_at_300_K_per_cm3": 1.6e+19, "conduction_bottom_at": "zone-boundary point k = (0.5, 0.5, −0.5)", "distance_to_the_next_conduction_band_of_its_spin_eV": 0.21, "distance_to_the_conduction_bottom_of_the_other_spin_eV": 0.24, "hole_mass_mₑ": 6.6, "hole_masses_by_direction_mₑ": {"along b": 4.5, "along a": 4.5, "normal to the ab plane": "over 50"}, "hole_density_of_states_mass_mₑ": 7.9, "effective_density_of_valence_states_at_300_K_per_cm3": 5.5e+20, "valence_top_at": "near k = (0.56, 0, −0.38)", "distance_to_the_next_valence_band_of_its_spin_eV": 0.0, "distance_to_the_valence_top_of_the_other_spin_eV": 1.35}, "structure": {"cell": {"a": 7.856, "b": 13.6, "c": 9.23, "beta": 106.5}, "sites": [["Cs", "2a", 0, 0, 0], ["Cs", "4g", 0, 0.3269, 0], ["Sc", "2d", 0, 0.5, 0.5], ["U", "4h", 0, 0.1659, 0.5], ["Te", "4i", 0.2494, 0, 0.6937], ["Te", "8j", 0.221, 0.3423, 0.6903]], "relaxed_in": "r²SCAN+rVV10", "starting_structure": "a calculated one from the Alexandria database"}, "ground_state": {"method": "r²SCAN+rVV10", "program": "dft", "energy_above_hull_meV_per_atom": null, "magnetic_order": "ferromagnetic", "kind_of_order_is_decided_in_this_method": false}, "notes_on_the_results": {"notes": ["Spin–orbit coupling, which is left out, takes much of r²SCAN+rVV10's gap, so the real masses may be far from these, and even several times lighter.", "Holes, whose edge lies at a point near k = (0.56, 0, −0.38): 4.46 mₑ along b, 4.52 along a and 160 normal to the ab plane, with a harmonic mean of 6.64. Their density-of-states mass, that of one band with both spins which would hold as many carriers as all their valleys do, is 7.86 mₑ. At the edge's own wavevector, the next band of its spin lies 0.06 eV lower. Among the states within 0.1 eV of the edge, that vertical distance falls to zero. The other spin's edge lies about 1.35 eV lower.", "HSE06 puts the conduction bottom at zone-boundary point k = (0, 1, 0), so the electrons' masses may differ from these.", "The gap of these bands is well under HSE06's, 1.16 eV, so their edges may be other states than the real ones, or have other shapes.", "The remaining notes are on the crystal's structure and ground state.", "The magnetic order is undecided, since the states that were compared may fill their orbitals differently.", "In r²SCAN+rVV10, a gap as narrow as this crystal's is often half the real one, or less.", "A run with spin–orbit coupling can settle in several states, so it was started both afresh and from the saved density of a run without the coupling. The start from the density gives the values with the coupling, since it ended 13 meV per uranium atom below the fresh start, which had no gap, or one under 0.05 eV. These starts can't rule out a still lower state. Each run that read the density was on the DFT code, and its time includes a repeat of the run that saved it."]}, "run_times": {"this_property": ["r²SCAN+rVV10 single point with band energies, 7 runs (12 atoms, 100 k-points, spin-polarised): from 8.1 min (bands at 320 k-points) to 27 min (bands at 262 k-points) on 16 vCPUs, summing to 2.4 h.", "BoltzTraP2, band interpolation and Boltzmann transport (12 atoms, 11 bands, 758 irreducible k-points): 20 s on 4 vCPUs (AMD EPYC).", "Together these used 38 vCPU-hours."]}}